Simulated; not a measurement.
{"formula": "RbNa2SnF8", "space_group": "P2/m", "property": "effective masses", "method": {"name": "r²SCAN without spin–orbit coupling or phonons, as the bare bands' conductivity masses, averaged over each edge's carriers at 300 K", "program": "The DFT code and BoltzTraP2 26.3.1"}, "notes": ["A carrier's mass is the harmonic mean over directions.", "The distance to the next band is the least at one k-point, among the states within 0.1 eV of the edge.", "The moments are held in their order, which a real crystal may have lost at 300 K. Another order, even of nearly the same energy, can halve or double a heavy mass.", "Values are capped at 50 mₑ. A heavier mass is only rough, and the interpolation's noise can make it far too light.", "The remaining notes are on the crystal's structure and ground state.", "Where the moments lie on non-metals, the gap in r²SCAN can be far narrower than a hybrid functional's.", "r²SCAN can choose the wrong magnetic order, or give one to a crystal that really has none."], "caution": "Some of these results are doubtful; see the notes after them.", "structure": {"cell": {"a": 4.975, "b": 7.757, "c": 5.043, "beta": 90.63}, "sites": [["Rb", "1a", 0, 0, 0], ["Na", "2l", 0.5, 0.2806, 0.5], ["Sn", "1b", 0, 0.5, 0], ["F", "2m", 0.3059, 0, 0.4728], ["F", "2n", 0.2508, 0.5, 0.3073], ["F", "4o", 0.2151, 0.3149, 0.8375]], "relaxed_in": "r²SCAN", "starting_structure": "a calculated one from the Alexandria database"}, "values": {"electron_mass_mₑ": 30, "electron_masses_by_direction_mₑ": {"at 5° from the normal to the ab plane": 15, "at 5° from a": 31, "along b": "over 50"}, "electron_density_of_states_mass_mₑ": 13, "effective_density_of_conduction_states_at_300_K_per_cm3": 1.2e+21, "distance_to_the_next_conduction_band_of_its_spin_eV": 3.73, "hole_mass_mₑ": "over 50", "hole_masses_by_direction_mₑ": {"at 6° from [101]": 42, "at 5° from [10−1]": "over 50", "along b": "over 50"}, "hole_density_of_states_mass_mₑ": 22, "effective_density_of_valence_states_at_300_K_per_cm3": 2.6e+21, "distance_to_the_next_valence_band_of_its_spin_eV": 0.13}, "ground_state": {"method": "r²SCAN", "program": "dft", "energy_above_hull_meV_per_atom": 24, "magnetic_order": "antiferromagnetic"}, "notes_on_the_results": {"notes": ["Electrons: 14.8 mₑ at 5° from the normal to the ab plane, 30.7 at 5° from a and 10000 along b, with a harmonic mean of 30.0. Their density-of-states mass, with all bands and valleys, is 13.2 mₑ. At the edge's own wavevector, the next band of its spin lies 4.23 eV higher. Among the states within 0.1 eV of the edge, that vertical distance falls to about 3.73 eV.", "Holes: 41.5 mₑ at 6° from [101], 140 at 5° from [10−1] and 690 along b, with a harmonic mean of 91. Their density-of-states mass, with all bands and valleys, is 22.3 mₑ. At the edge's own wavevector, the next band of its spin lies 0.16 eV lower. Among the states within 0.1 eV of the edge, that vertical distance falls to about 0.13 eV.", "The gap of these bands, 2.56 eV, is well under HSE06's, 4.55, so their edges may be other states than the real ones, or have other shapes.", "The magnetic cell is twice as large as the crystal's primitive cell. That folds the bands, so the next band can be the same one, brought from another wavevector.", "The remaining notes are on the crystal's structure and ground state.", "The crystal's relaxation began in space group P-1 with 12 atoms in the primitive cell, and ended within 0.03 Å of the higher symmetry of space group P2/m."], "on_the_method": {"known_error": "We have no test on magnets or on bands as narrow as its electrons' and holes', whose masses depend strongly on the functional, and whose real carriers often hop as small polarons."}}, "run_times": {"this_property": ["r²SCAN single point with band energies, 4 runs (24 atoms, 96 k-points, spin-polarised): from 41 s (bands at 40 k-points) to 97 s (bands at 320 k-points) on 16 vCPUs, summing to 4.0 min.", "BoltzTraP2, band interpolation and Boltzmann transport (24 atoms, 24 bands, 74 irreducible k-points): 5 s on 4 vCPUs (AMD EPYC).", "Together these used 64 vCPU-minutes."]}}